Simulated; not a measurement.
{"formula": "La3Ir2", "space_group": "P-3m1", "property": "Mössbauer parameters", "of": {"nucleus": "193Ir"}, "method": {"name": "r²SCAN", "program": "dft", "known_error": "These runs use's own PAW data, which differ from the ground state's."}, "notes": ["Spin–orbit coupling is left out, which can move the gradients at and beside Ir. In our tests it moved some heavy elements' by next to nothing, and Bi's in Bi₂Se₃ by over half."], "caution": "The crystal's structure or ground state is in some doubt; see the notes after the results.", "values": {"sites": {"Ir": {"isomer_shift_mm_per_s": 3.1, "quadrupole_splitting_mm_per_s": -2.38, "Vzz_1e21_V_per_m2": -15.4, "asymmetry": 0, "Vzz_axis": "along c"}}}, "structure": {"cell": {"a": 4.674, "c": 7.355}, "sites": [["La", "1a", 0, 0, 0], ["La", "2d", "1/3", "2/3", 0.3413], ["Ir", "2d", "1/3", "2/3", 0.7849]], "relaxed_in": "r²SCAN", "starting_structure": "a calculated one from the Alexandria database"}, "ground_state": {"method": "r²SCAN", "program": "dft", "energy_above_hull_meV_per_atom": 33, "magnetic_order": "none"}, "notes_on_the_results": {"notes": ["The parameters are for atoms at rest. Velocities are for the γ ray of 73 keV. The splitting has the sign of eQVzz, for the ground level's tabulated quadrupole moment Q of +751 mb (Stone, IAEA, INDC(NDS)-0833, 2021).", "By Löwdin's projections in the DFT code, Ir's d orbitals hold 8.14 electrons, and dxy + dx²−y² − (dxz + dyz)/2 − dz² is −0.02, with z along the axis of Vzz. These counts move charge from anions to cations, so they compare only between sites with like neighbours, and to about 0.03 electron. A positive imbalance makes Vzz more positive, but uneven p orbitals, which aren't counted, often outweigh it.", "The isomer shift is against Ir metal, from the density at the nucleus by a straight line that is fitted to the measured shifts of 7 sites. So few sites make the known error itself unsure, and five of them are complex ions, which we calculated in salts of our own choice.", "The remaining notes are on the crystal's structure and ground state.", "The crystal's relaxation moved far from the starting structure.", "Another structure of this formula, one from the Materials Project in space group R-3, lies 23 meV per atom below the crystal."]}, "run_times": {"this_property": ["r²SCAN single point with electric field gradients (5 atoms, 3,300 k-points): 72 s on 4 vCPUs (Intel Xeon).", "r²SCAN single point with electric field gradients on a coarser k-mesh as a check (5 atoms, 1,728 k-points): 44 s on 4 vCPUs (Intel Xeon).", "r²SCAN single point (5 atoms, 800 k-points): 18 s on 4 vCPUs (Intel Xeon).", "Together these used 8.9 vCPU-minutes."]}}